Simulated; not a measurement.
{"formula": "Sc4HfSb5", "space_group": "Immm", "property": "orbital make-up of the electronic states", "method": {"name": "r²SCAN+rVV10, with Löwdin's projections of the states", "program": "our DFT code", "known_error": "In our tests on 61 crystals, our DFT code and VASP agreed within 0.05 eV on a centre and 1 point on a share nine times in ten, but another choice of orbitals often changes a share by 10 to 60% of itself, and typically moves a centre by 0.1 eV, or by 0.3 for an early metal's d and 0.7 for a metal's p."}, "notes": ["Our DFT code projects the states on free atoms' orbitals, made orthogonal by Löwdin's method, and our own script averages over energy, so counts and shares are approximate.", "A shell's centre is the mean energy of the middle 80% of its filled states, over all its element's atoms, and its marks are the means around their 10% and 90% points. Its count includes its share of the bonds, so a formally empty shell has one too.", "Energies are from the Fermi level, and states are counted down to −17 eV. A shell may have gaps between its marks, so its centre is a mean and needn't be a level. Weight in a distant band can pull a mark far out, and the centre too.", "Densities of states are of both spins, and are converged to about 5%, except beside narrow peaks and in dips. Those at the Fermi level are averaged over about 0.1 eV, so beside a steep edge they take in its tail.", "The rest of the states lies in shells that aren't named, such as most elements' outer s, or in no orbital, as between the atoms. Most metals' empty p shells aren't projected on, so their neighbours' counts and shares take in part of that weight.", "The d shell of Sc is wide enough to take in part of the neighbours' states, so its weight in the filled states and at the Fermi level can be too high.", "These states are calculated without spin–orbit coupling, which would split Hf 5d and Sb 5p."], "values": {"filled_shells": {"Sc 3d": {"electrons_per_atom": 1.8, "centre_eV": -2.51, "lower_mark_eV": null, "upper_mark_eV": -0.9}, "Hf 5d": {"electrons_per_atom": 3.0, "centre_eV": null, "lower_mark_eV": null, "upper_mark_eV": -0.8}, "Sb 5s": {"electrons_per_atom": 1.6, "centre_eV": -9.82, "lower_mark_eV": -10.7, "upper_mark_eV": -8.3}, "Sb 5p": {"electrons_per_atom": 4.0, "centre_eV": -3.0, "lower_mark_eV": -4.7, "upper_mark_eV": -1.6}}, "states_at_the_fermi_level_per_eV_per_atom": 0.25, "mean_states_per_eV_per_atom_in_ranges_from_the_fermi_level": {"−1.5 to 0 eV": 0.21, "−0.3 to 0 eV": 0.22, "0 to 0.3 eV": 0.28, "0 to 1.5 eV": 0.78}, "shares_at_the_fermi_level_percent": {"Sc 3d": 50, "Hf 5d": 26, "Sb 5p": 18, "the rest": 6}, "states_at_the_fermi_level_per_eV_per_atom_of_its_element": {"Sc 3d": 0.31, "Hf 5d": 0.64, "Sb 5s": 0.002, "Sb 5p": 0.087}}, "structure": {"cell": {"a": 4.121, "b": 5.83, "c": 20.666}, "sites": [["Sc", "4i", 0, 0, 0.1997], ["Sc", "4i", 0, 0, 0.3994], ["Hf", "2a", 0, 0, 0], ["Sb", "2d", 0.5, 0, 0.5], ["Sb", "4j", 0.5, 0, 0.099], ["Sb", "4j", 0.5, 0, 0.2999]], "relaxed_in": "r²SCAN+rVV10", "starting_structure": "a calculated one from the Alexandria database"}, "ground_state": {"method": "r²SCAN+rVV10", "program": "our DFT code", "energy_above_hull_meV_per_atom": 19, "magnetic_order": "none"}, "notes_on_the_results": {"notes": ["Part of Hf 5d lies far down, among the s bands, which pull its lower mark down to −7.7 eV, and can pull its centre too, which comes out at −3.09 eV, so neither is given as a value.", "Part of Sc 3d lies far down, among the s bands, which pull its lower mark down to −6.6 eV, so that isn't given as a value.", "Within 1.5 eV of the Fermi level the density of states, per eV and atom and averaged over about 0.1 eV, is highest (1.67) at the upper end of that range. Within 1.5 eV of the Fermi level it is lowest (0.14) at −0.65 eV."]}, "run_times": {"this_property": ["Our DFT code, r²SCAN+rVV10 single point with density of states (10 atoms, 9×9×9 k-mesh, 16×16×16 k-mesh for the density of states): 71 s on 16 vCPUs (AMD EPYC)."]}}